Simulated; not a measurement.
{"material": "NbSi₂ on GaSb(110)", "family": "semiconductors under one contact", "design": {"semiconductor": "GaSb", "face": "(110)", "contact": "NbSi2"}, "name": "NbSi₂ on GaSb(110)", "semiconductor": "GaSb", "semiconductor_face": "(110)", "contact": "NbSi2", "contact_structure": "CrSi₂ type", "contact_space_group": "P6_222", "spin": "none, so any magnetic order is left out", "terminating_element": null, "segregated_element": null, "method": "Periodic cells of alternating semiconductor and contact, each with two interfaces and its own orientation of the contact, which takes the strain. The learned potential PET-MAD chose each cell's endings and arrangement. Our DFT code then relaxed all but the semiconductor's middle in r²SCAN (PAW, 480 eV). A barrier joins r²SCAN's Fermi level to the bulk's HSE06 band edges through the electrostatic potential in that middle, with spin–orbit coupling in the valence edge. It and the interface energy are means of the cell's two interfaces. The interface energy is against the bulk semiconductor and the strained contact, whose strain energy is the learned potential's, at the chemical potentials given, which are in the middle of any range that is left free, and against the pure element for any added atoms. That with no reservoir has each cell at the potentials that favour it least, of those that the two crystals allow. A relaxation has settled once its forces are under 0.12 eV/Å and the next step promises under 0.03 eV, or once they are under 0.35 eV/Å and two steps have gained under 0.03 eV.", "check_against_measurements": {"summary": "The calculated electron barriers were compared with 84 published values, for cleanly laid metals and a few silicides on 16 semiconductors, and their difference between two semiconductors under one contact was 0.42 eV off (root mean square), or 0.38 eV without two partly finished cases. Diamond, SiC, GaN and ZnO were then set aside, as their barriers had been 0.6 to 1.2 eV off in separate checks of changing the contact, and on the other eleven it was 0.30 eV off, against 0.58 eV for predicting none, with barriers that were 0.16 eV too low on average, and nearly 0.4 eV on ZnS, ZnTe and CdTe. The difference between two contacts on one III–V crystal was worse than predicting none, and so was that between two nitrides or other such compounds on Si or Ge. On Ge, counting a later comparison, six of the seven contacts that were calculated under 0.35 eV measure 0.49 to 0.60. The ordered alloys, InAs, GaSb, AlSb, AlP, BP, BAs, BeTe, CdSe, the polar faces of CdS, compound contacts on any of these but Si and Ge, hole barriers, interface energies and the effect of changing the face are unchecked.", "properties": {"electron barrier": {"bar": "missed, with an error in a change of 0.42 eV, against a bar of 0.40 and 1.50 for predicting no change, once two partly finished cases are counted", "least_change_taken_as_resolved": "0.45 eV"}}, "failed": {"a barrier's change between two contacts on one III–V crystal": "an error in a change of 0.22 eV, against a bar of 0.40 and 0.17 for predicting no change", "a barrier's change between two nitrides or other such compounds on Si or Ge": "an error in a change of 0.36 eV, against a bar of 0.40 and 0.26 for predicting no change"}}, "notes": ["with one cell, the barrier is that of the arrangement found, and another search could give a different one", "every interface is clean and at 0 K; the search lets the outer 3 to 4 Å of each crystal mix, which for a reactive metal can take up most or all of the contact, as that may be only 11 Å thick", "the search is short and can miss the lowest arrangement, and the barriers have no image lowering or band bending", "the k-mesh is shifted to leave out the zone's centre, so states at a band's very edge aren't sampled; a negative barrier means that the Fermi level lies in the band, and its size is rough", "VASP supplied the band edges' small steps from the k-mesh to the true extrema, and the spin–orbit shift"], "caution": "Some of these results are doubtful; see the notes after them.", "electron_barrier_eV": 0.42, "hole_barrier_eV": 0.12, "hse06_band_gap_eV": 0.54, "interface_energy_J_per_m2": 1.53, "interface_energy_with_no_reservoir_J_per_m2": 1.61, "values_are": "means over the cells", "cells_without_a_result": 0, "barrier_standard_error_eV": 0.14, "barrier_standard_error_is": "from the 0.14 eV by which such a contact's cells usually scatter", "chemical_potentials_against_the_elements_eV": {"Ga": -0.23, "Sb": -0.23, "Nb": -0.8, "Si": -0.4}, "cells": [{"contact_face": "(0001)", "contact_strains_percent": [4.4, 2.3], "area_angstrom2": 106.4, "formula": "Ga43Nb40Sb48Si80", "electron_barrier_eV": 0.42, "hole_barrier_eV": 0.12, "interface_energy_J_per_m2": 1.53, "rough_electron_barriers_at_the_semiconductors_upper_and_lower_faces_from_the_field_in_its_middle_eV": [0.51, 0.33], "k_mesh": [4, 2, 1], "largest_force_eV_per_angstrom": 0.056, "relaxation_settled": true, "thickest_mixed_layer_angstrom": 0.0, "contact_atoms": 120, "contact_atoms_over_3.6_angstrom_from_the_semiconductors": 91, "structure_from_the_learned_potential": {"lattice_angstrom": [[-8.672, 0.0, 0.0], [-4.336, -12.264, 0.0], [-0.004, 5.223, 42.755]], "species": ["Si", "Si", "Si", "Si", "Nb", "Nb", "Nb", "Nb", "Si", "Si", "Si", "Nb", "Si", "Si", "Si", "Si", "Si", "Si", "Si", "Nb", "Si", "Si", "Si", "Nb", "Nb", "Si", "Nb", "Si", "Nb", "Si", "Ga", "Sb", "Sb", "Sb", "Sb", "Ga", "Sb", "Sb", "Sb", "Ga", "Ga", "Ga", "Ga", "Sb", "Ga", "Ga", "Ga", "Sb", "Sb", "Sb", "Sb", "Ga", "Sb", "Sb", "Sb", "Sb", "Ga", "Ga", "Ga", "Ga", "Sb", "Sb", "Sb", "Sb", "Ga", "Ga", "Ga", "Ga", "Sb", "Sb", "Sb", "Sb", "Ga", "Ga", "Ga", "Ga", "Sb", "Sb", "Sb", "Sb", "Ga", "Ga", "Ga", "Ga", "Sb", "Sb", "Sb", "Sb", "Ga", "Ga", "Ga", "Ga", "Sb", "Sb", "Sb", "Sb", "Ga", "Ga", "Ga", "Ga", "Sb", "Sb", "Sb", "Ga", "Sb", "Ga", "Ga", "Ga", "Ga", "Ga", "Sb", "Ga", "Ga", "Sb", "Sb", "Sb", "Sb", "Sb", "Sb", "Sb", "Ga", "Nb", "Si", "Si", "Nb", "Si", "Nb", "Nb", "Nb", "Si", "Si", "Si", "Si", "Si", "Si", "Si", "Si", "Si", "Si", "Si", "Nb", "Si", "Si", "Nb", "Si", "Nb", "Nb", "Nb", "Si", "Si", "Si", "Si", "Si", "Si", "Si", "Si", "Si", "Si", "Si", "Si", "Si", "Nb", "Nb", "Nb", "Nb", "Nb", "Nb", "Nb", "Nb", "Nb", "Nb", "Si", "Si", "Si", "Si", "Si", "Si", "Si", "Si", "Si", "Si", "Si", "Si", "Si", "Si", "Si", "Nb", "Nb", "Nb", "Nb", "Nb", "Si", "Si", "Si", "Si", "Si", "Si", "Si", "Si", "Si", "Si", "Si", "Si", "Si", "Si", "Si", "Nb", "Nb", "Nb", "Nb", "Nb"], "cartesian_positions_angstrom": [[-3.72, -6.021, -16.19], [-5.01, -8.509, -16.187], [-0.695, -1.143, -16.177], [-3.702, -1.114, -16.168], [-6.534, -10.918, -16.166], [-2.208, -3.568, -16.148], [-10.848, -8.5, -16.15], [-6.55, -6.012, -16.135], [-12.342, -10.899, -16.124], [-9.364, -10.937, -16.106], [-5.052, -3.584, -16.107], [-6.535, -1.108, -16.103], [-8.038, -3.538, -16.087], [-8.022, -8.396, -16.084], [-9.384, -6.107, -16.058], [-5.368, -0.042, -14.015], [-2.903, -0.042, -14.029], [-5.461, -4.921, -14.014], [-2.942, -4.988, -14.016], [-4.355, -7.272, -14.016], [-11.864, -9.6, -14.002], [-7.578, -2.175, -13.985], [-5.773, -9.588, -13.98], [-4.222, -2.406, -13.976], [-4.515, -12.094, -13.973], [-1.489, -2.217, -13.967], [-8.584, -9.738, -13.955], [-7.01, -7.382, -13.947], [-8.82, -4.736, -13.927], [-10.37, -7.264, -13.902], [-8.643, -6.976, -12.282], [-6.656, -3.694, -12.143], [-10.786, -10.903, -12.066], [-2.086, -3.743, -11.945], [-6.652, -10.828, -11.847], [-8.745, -0.578, -11.586], [-4.324, -7.52, -10.274], [-4.329, -1.221, -9.975], [-8.673, -7.799, -9.814], [-10.975, -9.172, -9.788], [-6.352, -9.134, -9.717], [-6.307, -2.902, -9.521], [-2.368, -2.894, -9.433], [-8.665, -1.662, -9.295], [-4.329, -6.317, -7.769], [-8.671, -6.154, -7.657], [-4.34, -0.024, -7.627], [-10.817, -10.683, -7.597], [-6.444, -4.691, -7.592], [-6.522, -10.69, -7.57], [-2.223, -4.695, -7.543], [-4.329, -12.103, -7.424], [-8.672, -7.665, -5.42], [-4.336, -7.665, -5.42], [-4.336, -1.533, -5.42], [-8.672, -1.533, -5.42], [-6.504, -3.066, -5.42], [-2.168, -3.066, -5.42], [-6.504, -9.198, -5.42], [-10.84, -9.198, -5.42], [-6.504, -4.599, -3.252], [-2.168, -4.599, -3.252], [-6.504, -10.731, -3.252], [-10.84, -10.731, -3.252], [-4.336, 0.0, -3.252], [0.0, 0.0, -3.252], [-4.336, -6.132, -3.252], [-8.672, -6.132, -3.252], [-4.336, -1.533, -1.084], [-8.672, -1.533, -1.084], [-4.336, -7.665, -1.084], [-8.672, -7.665, -1.084], [-6.504, -9.198, -1.084], [-10.84, -9.198, -1.084], [-2.168, -3.066, -1.084], [-6.504, -3.066, -1.084], [-6.504, -10.731, 1.084], [-10.84, -10.731, 1.084], [-2.168, -4.599, 1.084], [-6.504, -4.599, 1.084], [-4.336, -6.132, 1.084], [-8.672, -6.132, 1.084], [0.0, 0.0, 1.084], [-4.336, 0.0, 1.084], [-4.336, -7.665, 3.252], [-8.672, -7.665, 3.252], [-8.672, -1.533, 3.252], [-4.336, -1.533, 3.252], [-2.168, -3.066, 3.252], [-6.504, -3.066, 3.252], [-10.84, -9.198, 3.252], [-6.504, -9.198, 3.252], [-2.168, -4.599, 5.42], [-6.504, -4.599, 5.42], [-10.84, -10.731, 5.42], [-6.504, -10.731, 5.42], [0.0, 0.0, 5.42], [-4.336, 0.0, 5.42], [-8.672, -6.132, 5.42], [-4.336, -6.132, 5.42], [-4.3, -1.577, 7.484], [-8.706, -1.574, 7.518], [-4.374, -7.693, 7.563], [-10.849, -9.171, 7.591], [-8.649, -7.689, 7.61], [-6.508, -3.066, 7.61], [-2.166, -3.114, 7.616], [-6.506, -9.329, 7.831], [-4.339, -5.776, 9.368], [-8.704, -5.788, 9.457], [-10.84, -10.985, 9.565], [-4.187, -0.047, 9.607], [-0.117, -0.1, 9.694], [-6.505, -4.356, 9.913], [-2.199, -4.335, 9.97], [-6.485, -10.754, 10.345], [-4.572, -1.868, 11.57], [-4.238, -7.133, 11.656], [-8.599, -1.974, 11.808], [-8.833, -7.034, 11.901], [-10.818, -10.257, 12.004], [-2.376, -3.173, 13.592], [-3.836, -10.628, 13.634], [-3.658, -5.578, 13.66], [-6.433, -0.803, 13.666], [-3.628, -0.662, 13.672], [-10.996, -8.084, 13.67], [-6.373, -5.762, 13.684], [-6.53, -10.61, 13.691], [-1.066, -0.672, 13.679], [-9.217, -10.701, 13.679], [-9.813, -5.492, 13.683], [-5.061, -3.383, 13.704], [-7.502, -3.407, 13.695], [-7.595, -8.268, 13.725], [-5.104, -8.334, 13.737], [-1.4, -2.06, 15.768], [-11.675, -9.399, 15.778], [-10.062, -6.915, 15.784], [-7.338, -1.992, 15.788], [-8.696, -4.455, 15.792], [-7.343, -6.88, 15.806], [-10.079, -11.814, 15.805], [-8.705, -9.351, 15.844], [-3.002, -4.396, 15.846], [-4.374, -11.854, 15.851], [-4.371, -2.005, 15.85], [-4.381, -6.918, 15.856], [-7.332, -11.777, 15.87], [-5.733, -4.512, 15.874], [-5.749, -9.446, 15.897], [-3.678, -3.282, 17.997], [-8.016, -0.862, 17.996], [-8.018, -10.64, 18.001], [-3.669, -8.213, 17.98], [-8.025, -5.737, 17.982], [-5.066, -0.72, 17.992], [-5.051, -10.563, 18.016], [-9.397, -8.071, 17.99], [-5.053, -5.649, 18.011], [-9.386, -3.184, 17.979], [-6.544, -3.235, 17.985], [-2.197, -0.802, 17.981], [-10.875, -10.597, 17.979], [-6.545, -8.135, 17.991], [-2.196, -5.691, 17.973], [-2.201, -3.244, 20.14], [-6.538, -0.789, 20.148], [-6.54, -10.602, 20.148], [-10.875, -8.147, 20.145], [-6.539, -5.692, 20.142], [-3.679, -0.732, 20.14], [-12.343, -10.546, 20.151], [-8.021, -8.092, 20.145], [-3.671, -5.641, 20.142], [-8.019, -3.188, 20.143], [-5.061, -3.298, 20.145], [-0.721, -0.847, 20.145], [-9.397, -10.659, 20.148], [-5.054, -8.206, 20.139], [-9.393, -5.751, 20.138], [-7.345, -2.016, 22.308], [-7.342, -11.835, 22.311], [-11.677, -9.381, 22.311], [-7.342, -6.923, 22.301], [-2.999, -4.48, 22.304], [-4.37, -2.018, 22.306], [-4.371, -11.83, 22.31], [-8.708, -9.377, 22.31], [-4.368, -6.927, 22.305], [-8.707, -4.473, 22.305], [-1.396, -2.019, 22.308], [-10.075, -11.819, 22.316], [-5.728, -9.378, 22.31], [-10.067, -6.919, 22.307], [-5.732, -4.468, 22.31], [-3.661, -3.296, 24.45], [-8.038, -0.848, 24.483], [-8.018, -10.663, 24.466], [-3.67, -8.202, 24.471], [-8.023, -5.756, 24.464], [-5.083, -0.745, 24.459], [-5.053, -10.551, 24.478], [-9.406, -8.096, 24.472], [-5.055, -5.646, 24.458], [-9.372, -3.186, 24.469], [-6.546, -3.243, 24.475], [-2.191, -0.799, 24.48], [-10.883, -10.598, 24.498], [-6.541, -8.152, 24.462], [-2.193, -5.706, 24.485]]}, "structure_relaxed_in_r2scan": {"lattice_angstrom": [[-8.672, 0.0, 0.0], [-4.336, -12.264, 0.0], [0.022, 5.219, 42.774]], "species": ["Si", "Si", "Si", "Si", "Nb", "Nb", "Nb", "Nb", "Si", "Si", "Si", "Nb", "Si", "Si", "Si", "Si", "Si", "Si", "Si", "Nb", "Si", "Si", "Si", "Nb", "Nb", "Si", "Nb", "Si", "Nb", "Si", "Ga", "Sb", "Sb", "Sb", "Sb", "Ga", "Sb", "Sb", "Sb", "Ga", "Ga", "Ga", "Ga", "Sb", "Ga", "Ga", "Ga", "Sb", "Sb", "Sb", "Sb", "Ga", "Sb", "Sb", "Sb", "Sb", "Ga", "Ga", "Ga", "Ga", "Sb", "Sb", "Sb", "Sb", "Ga", "Ga", "Ga", "Ga", "Sb", "Sb", "Sb", "Sb", "Ga", "Ga", "Ga", "Ga", "Sb", "Sb", "Sb", "Sb", "Ga", "Ga", "Ga", "Ga", "Sb", "Sb", "Sb", "Sb", "Ga", "Ga", "Ga", "Ga", "Sb", "Sb", "Sb", "Sb", "Ga", "Ga", "Ga", "Ga", "Sb", "Sb", "Sb", "Ga", "Sb", "Ga", "Ga", "Ga", "Ga", "Ga", "Sb", "Ga", "Ga", "Sb", "Sb", "Sb", "Sb", "Sb", "Sb", "Sb", "Ga", "Nb", "Si", "Si", "Nb", "Si", "Nb", "Nb", "Nb", "Si", "Si", "Si", "Si", "Si", "Si", "Si", "Si", "Si", "Si", "Si", "Nb", "Si", "Si", "Nb", "Si", "Nb", "Nb", "Nb", "Si", "Si", "Si", "Si", "Si", "Si", "Si", "Si", "Si", "Si", "Si", "Si", "Si", "Nb", "Nb", "Nb", "Nb", "Nb", "Nb", "Nb", "Nb", "Nb", "Nb", "Si", "Si", "Si", "Si", "Si", "Si", "Si", "Si", "Si", "Si", "Si", "Si", "Si", "Si", "Si", "Nb", "Nb", "Nb", "Nb", "Nb", "Si", "Si", "Si", "Si", "Si", "Si", "Si", "Si", "Si", "Si", "Si", "Si", "Si", "Si", "Si", "Nb", "Nb", "Nb", "Nb", "Nb"], "cartesian_positions_angstrom": [[-3.766, -5.979, -16.194], [-5.023, -8.512, -16.183], [-0.717, -1.129, -16.155], [-3.726, -1.073, -16.159], [-6.572, -10.882, -16.14], [-2.235, -3.55, -16.113], [-10.875, -8.482, -16.154], [-6.569, -5.991, -16.148], [-12.362, -10.852, -16.107], [-9.403, -10.928, -16.103], [-5.085, -3.6, -16.086], [-6.552, -1.09, -16.098], [-8.05, -3.51, -16.097], [-8.048, -8.348, -16.077], [-9.405, -6.103, -16.043], [-5.335, 0.006, -13.983], [-2.911, -0.038, -14.02], [-5.528, -4.944, -13.997], [-2.985, -4.982, -14.021], [-4.376, -7.255, -14.042], [-11.866, -9.55, -13.982], [-7.641, -2.168, -13.997], [-5.804, -9.549, -13.958], [-4.245, -2.394, -14.01], [-4.555, -12.052, -13.983], [-1.518, -2.163, -13.946], [-8.609, -9.724, -14.017], [-7.006, -7.346, -13.912], [-8.828, -4.691, -13.961], [-10.408, -7.251, -13.876], [-8.674, -6.906, -12.296], [-6.624, -3.638, -12.144], [-10.834, -10.897, -12.063], [-2.127, -3.739, -11.956], [-6.58, -10.877, -11.839], [-8.704, -0.624, -11.619], [-4.298, -7.52, -10.241], [-4.31, -1.224, -9.95], [-8.641, -7.815, -9.852], [-10.947, -9.161, -9.737], [-6.318, -9.154, -9.736], [-6.269, -2.929, -9.491], [-2.348, -2.893, -9.424], [-8.631, -1.698, -9.322], [-4.31, -6.34, -7.759], [-8.666, -6.172, -7.675], [-4.328, -0.022, -7.615], [-10.808, -10.704, -7.584], [-6.427, -4.719, -7.578], [-6.515, -10.693, -7.579], [-2.217, -4.701, -7.546], [-4.327, -12.132, -7.449], [-8.672, -7.665, -5.42], [-4.336, -7.665, -5.42], [-4.336, -1.533, -5.42], [-8.672, -1.533, -5.42], [-6.504, -3.066, -5.42], [-2.168, -3.066, -5.42], [-6.504, -9.198, -5.42], [-10.84, -9.198, -5.42], [-6.504, -4.599, -3.252], [-2.168, -4.599, -3.252], [-6.504, -10.731, -3.252], [-10.84, -10.731, -3.252], [-4.336, 0.0, -3.252], [0.0, 0.0, -3.252], [-4.336, -6.132, -3.252], [-8.672, -6.132, -3.252], [-4.336, -1.533, -1.084], [-8.672, -1.533, -1.084], [-4.336, -7.665, -1.084], [-8.672, -7.665, -1.084], [-6.504, -9.198, -1.084], [-10.84, -9.198, -1.084], [-2.168, -3.066, -1.084], [-6.504, -3.066, -1.084], [-6.504, -10.731, 1.084], [-10.84, -10.731, 1.084], [-2.168, -4.599, 1.084], [-6.504, -4.599, 1.084], [-4.336, -6.132, 1.084], [-8.672, -6.132, 1.084], [0.0, 0.0, 1.084], [-4.336, 0.0, 1.084], [-4.336, -7.665, 3.252], [-8.672, -7.665, 3.252], [-8.672, -1.533, 3.252], [-4.336, -1.533, 3.252], [-2.168, -3.066, 3.252], [-6.504, -3.066, 3.252], [-10.84, -9.198, 3.252], [-6.504, -9.198, 3.252], [-2.168, -4.599, 5.42], [-6.504, -4.599, 5.42], [-10.84, -10.731, 5.42], [-6.504, -10.731, 5.42], [0.0, 0.0, 5.42], [-4.336, 0.0, 5.42], [-8.672, -6.132, 5.42], [-4.336, -6.132, 5.42], [-4.293, -1.582, 7.484], [-8.706, -1.593, 7.507], [-4.375, -7.725, 7.543], [-10.838, -9.19, 7.611], [-8.638, -7.691, 7.614], [-6.498, -3.06, 7.603], [-2.17, -3.132, 7.616], [-6.509, -9.349, 7.809], [-4.338, -5.822, 9.337], [-8.668, -5.79, 9.464], [-10.829, -10.999, 9.597], [-4.168, -0.045, 9.594], [-0.127, -0.077, 9.642], [-6.464, -4.352, 9.899], [-2.206, -4.378, 9.964], [-6.48, -10.724, 10.284], [-4.579, -1.828, 11.604], [-4.3, -7.123, 11.68], [-8.618, -1.95, 11.807], [-8.769, -6.999, 11.92], [-10.816, -10.142, 11.999], [-2.37, -3.16, 13.602], [-3.836, -10.645, 13.588], [-3.641, -5.553, 13.655], [-6.468, -0.823, 13.685], [-3.596, -0.638, 13.694], [-10.986, -8.015, 13.684], [-6.389, -5.78, 13.716], [-6.525, -10.607, 13.746], [-0.991, -0.606, 13.682], [-9.201, -10.693, 13.632], [-9.831, -5.489, 13.688], [-5.076, -3.402, 13.697], [-7.498, -3.407, 13.666], [-7.644, -8.318, 13.727], [-5.156, -8.335, 13.741], [-1.357, -2.03, 15.75], [-11.691, -9.392, 15.746], [-10.022, -6.906, 15.781], [-7.363, -1.994, 15.778], [-8.685, -4.442, 15.796], [-7.387, -6.896, 15.797], [-10.054, -11.801, 15.774], [-8.727, -9.371, 15.852], [-3.005, -4.39, 15.825], [-4.347, -11.82, 15.862], [-4.358, -2.009, 15.802], [-4.39, -6.909, 15.803], [-7.354, -11.773, 15.882], [-5.729, -4.498, 15.857], [-5.735, -9.435, 15.904], [-3.685, -3.283, 17.982], [-8.009, -0.864, 17.992], [-8.023, -10.653, 18.005], [-3.666, -8.205, 17.96], [-8.03, -5.744, 17.974], [-5.062, -0.71, 17.97], [-5.036, -10.53, 18.016], [-9.399, -8.054, 17.99], [-5.042, -5.632, 17.989], [-9.38, -3.161, 17.968], [-6.538, -3.227, 17.988], [-2.188, -0.791, 17.985], [-10.871, -10.584, 17.98], [-6.536, -8.124, 17.999], [-2.195, -5.678, 17.972], [-2.195, -3.235, 20.135], [-6.529, -0.777, 20.147], [-6.536, -10.591, 20.15], [-10.875, -8.142, 20.143], [-6.54, -5.679, 20.134], [-3.69, -0.714, 20.141], [-12.347, -10.524, 20.159], [-8.031, -8.072, 20.152], [-3.681, -5.623, 20.144], [-8.024, -3.173, 20.146], [-5.045, -3.297, 20.145], [-0.706, -0.843, 20.15], [-9.385, -10.655, 20.153], [-5.035, -8.2, 20.145], [-9.385, -5.743, 20.141], [-7.344, -2.005, 22.322], [-7.345, -11.823, 22.326], [-11.676, -9.364, 22.328], [-7.344, -6.906, 22.319], [-3.005, -4.464, 22.313], [-4.372, -2.005, 22.313], [-4.363, -11.816, 22.323], [-8.7, -9.363, 22.324], [-4.364, -6.912, 22.322], [-8.706, -4.46, 22.315], [-1.391, -2.007, 22.32], [-10.067, -11.808, 22.324], [-5.72, -9.366, 22.324], [-10.06, -6.906, 22.316], [-5.724, -4.466, 22.32], [-3.677, -3.295, 24.469], [-8.054, -0.841, 24.503], [-8.028, -10.656, 24.495], [-3.677, -8.196, 24.492], [-8.028, -5.739, 24.493], [-5.065, -0.722, 24.472], [-5.05, -10.543, 24.507], [-9.385, -8.072, 24.49], [-5.045, -5.629, 24.492], [-9.357, -3.171, 24.49], [-6.539, -3.236, 24.49], [-2.191, -0.783, 24.498], [-10.87, -10.583, 24.519], [-6.534, -8.139, 24.478], [-2.195, -5.688, 24.502]]}}], "notes_on_the_results": {"notes": ["in cell 1 the two interfaces together are rich in the semiconductor's anions, as the search could choose among a face's endings and add atoms; a real contact with fewer to draw on could have another barrier", "the search could add or remove atoms at the chemical potentials given, as if from a reservoir, and the interface energy includes what that gained; had the two crystals been their only source, with pure elements left over, the same cells would give 1.61 J/m², or less if those elements reacted in turn", "the calculated gap is 0.2 to 0.4 eV narrower than the measured one"]}, "run_times": ["structure search with the learned potential PET-MAD (211 atoms): 1,159 s on 16 vCPUs (AMD EPYC).", "r²SCAN relaxation in our DFT code (211 atoms): 407 s on 60 vCPUs (AMD EPYC).", "r²SCAN single point in our DFT code (211 atoms): 780 s on 60 vCPUs (AMD EPYC)."]}